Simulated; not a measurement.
{"formula": "CsLiCu2Cl4", "space_group": "I222", "property": "electric field gradients and quadrupole couplings", "method": {"name": "r²SCAN+rVV10", "program": "dft", "known_error": "In our tests on 74 crystals, 83 quadrupole couplings of various elements lay typically 10% from the measured ones, and within 25% four times in five, though small ones can be far off."}, "notes": ["The gradients are for atoms at rest. Vzz is the tensor's principal value of largest size. A coupling is the size of eQVzz/h, for the isotope's tabulated quadrupole moment Q (Stone, IAEA, INDC(NDS)-0833, 2021).", "The remaining notes are on the crystal's structure and ground state.", "r²SCAN binds monovalent Cu in halides too weakly against divalent Cu and the metal, by 0.3 to 0.5 eV for each Cu atom in our tests against measurement. So it makes the real CuCl, CuBr and CuI unstable, and halides with less Cu too stable.", "r²SCAN+rVV10 puts Cu's and Ag's filled d levels too high, so such a compound's gap is typically 1 to 2 eV too narrow, and can close."], "structure": {"cell": {"a": 6.262, "b": 7.847, "c": 8.659}, "sites": [["Cs", "2a", 0, 0, 0], ["Li", "2c", 0, 0, 0.5], ["Cu", "4j", 0, 0.5, 0.1482], ["Cl", "8k", 0.2277, 0.1613, 0.3367]], "relaxed_in": "r²SCAN+rVV10", "starting_structure": "a calculated one from the Alexandria database"}, "values": {"sites": {"Cs": {"Vzz_1e21_V_per_m2": 6.06, "asymmetry": 0.36, "isotope": "133Cs", "quadrupole_coupling_size_MHz": 0.503, "highest_NQR_line_MHz": 0.106}, "Li": {"Vzz_1e21_V_per_m2": 0.027, "asymmetry": 0.37, "isotope": "7Li", "quadrupole_coupling_size_MHz": 0.026, "highest_NQR_line_MHz": 0.013}, "Cu": {"Vzz_1e21_V_per_m2": -8.25, "asymmetry": 0.1, "Vzz_axis": "towards a neighbouring Cl", "isotope": "63Cu", "quadrupole_coupling_size_MHz": 43.9, "highest_NQR_line_MHz": 22.0}, "Cl": {"Vzz_1e21_V_per_m2": 9.52, "asymmetry": 0.24, "isotope": "35Cl", "quadrupole_coupling_size_MHz": 18.8, "highest_NQR_line_MHz": 9.5}}}, "ground_state": {"method": "r²SCAN+rVV10", "program": "dft", "energy_above_hull_meV_per_atom": 56, "magnetic_order": "none"}, "notes_on_the_results": {"notes": ["Among the atoms of Cu, Vzz lies along 2 different directions.", "By Löwdin's projections, Cu's d orbitals hold 9.80 electrons, and dxy + dx²−y² − (dxz + dyz)/2 − dz² is +0.16, with z along the axis of Vzz. These counts move charge from anions to cations, so they compare only between sites with like neighbours, and to about 0.03 electron. A positive imbalance makes Vzz more positive, but uneven p orbitals, which aren't counted, often outweigh it."]}, "run_times": {"this_property": ["r²SCAN+rVV10 single point with electric field gradients (8 atoms, 192 k-points): 44 s on 4 vCPUs (Intel Xeon).", "r²SCAN+rVV10 single point (8 atoms, 192 k-points): 53 s on 4 vCPUs (Intel Xeon).", "Together these used 6.5 vCPU-minutes."]}}